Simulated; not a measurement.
{"formula": "Gd6FeCl10", "space_group": "P-1", "property": "a calculation that gave no result", "of": {"calculation": "a fit to the energies of spin orders", "settings": {"transition": "Néel"}}, "method": {"name": "a fit to the energies of spin orders, for the crystal as relaxed in r²SCAN+rVV10", "program": "The DFT code for the ground state"}, "notes": ["The remaining notes are on the crystal's structure and ground state.", "Without a U, the gap in r²SCAN+rVV10 of a compound with moments on an open d shell can be several times too narrow.", "r²SCAN+rVV10 can choose the wrong magnetic order, or give one to a crystal that really has none.", "r²SCAN puts the magnetic metals Cr, Fe and Co too low in energy beside many of their compounds, so this crystal's energy above the hull may be too high."], "caution": "Some of these results are doubtful; see the notes after them.", "structure": {"cell": {"a": 7.101, "b": 8.722, "c": 8.688, "alpha": 110.16, "beta": 97.35, "gamma": 107.43}, "sites": [["Gd", "2i", 0.0206, 0.6939, 0.8977], ["Gd", "2i", 0.1285, 0.0477, 0.7542], ["Gd", "2i", 0.3866, 0.1567, 0.2036], ["Fe", "1a", 0, 0, 0], ["Cl", "2i", 0.0954, 0.3723, 0.8309], ["Cl", "2i", 0.1857, 0.7294, 0.6334], ["Cl", "2i", 0.2598, 0.0812, 0.4622], ["Cl", "2i", 0.3743, 0.4774, 0.287], ["Cl", "2i", 0.4479, 0.8245, 0.0782]], "relaxed_in": "r²SCAN+rVV10", "starting_structure": "a guess, made by putting other elements into another crystal's structure, and relaxing or resizing it with learned potentials"}, "ground_state": {"method": "r²SCAN+rVV10", "program": "dft", "energy_above_hull_meV_per_atom": 3, "magnetic_order": "antiferromagnetic"}, "notes_on_the_results": {"notes": ["Those differ slightly, which adds to the error of any difference between the runs, and can by itself fail a check.", "The calculation in r²SCAN+rVV10 gave no ordering temperature. The couplings were to be fitted to the energies of collinear orders. 15 runs were made, in cells of up to 34 atoms, of which 13 are left out, for moments that changed their sizes or directions. The k-meshes have 27 to 36 points. That leaves too few to fix the couplings, so there are no values. Spins that turn over or change size with their order don't follow a Heisenberg model."]}, "run_times": {"this_calculation": ["r²SCAN+rVV10 single point, 8 runs (spin-polarised): from 12 s to 42 s (both of those: 17 atoms, 36 k-points) on 16 vCPUs, summing to 3.6 min.", "r²SCAN+rVV10 single point, 7 runs (spin-polarised): from 49 s to 2.8 min (both of those: 17 atoms, 36 k-points) on 16 vCPUs, summing to 12 min.", "Together these used 4.2 vCPU-hours."]}}